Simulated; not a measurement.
{"formula": "LaVO4", "space_group": "I4_1/amd", "property": "refractive index and optical absorption", "method": {"name": "r²SCAN by independent particles, moved to HSE06's gap, without excitons, local fields, phonons or spin–orbit coupling", "program": "dft", "known_error": "In our tests on 54 crystals with direct gaps over 1.2 eV, it missed the refractive index measured below the gap by 3% on average, while Abbe numbers were about a quarter too high, and absorption near the edge was often only half the measured."}, "notes": ["r²SCAN misplaces the f levels of La, so the transitions from or to them are unreliable.", "The onsets share the error of HSE06's gap. In our tests on 35 oxides of early transition metals to which it gave over 4 eV, HSE06's gap was always wider than the measured one, mostly an edge of absorption, by 1.0 eV on average.", "The remaining notes are on the crystal's structure and ground state.", "In our tests on thirteen oxides of pentavalent V, the gap in r²SCAN was from 13% narrower than the measured one to 30% wider, and more often wider."], "structure": {"origin_choice": 2, "cell": {"a": 7.468, "c": 6.542}, "sites": [["La", "4a", 0, 0.75, 0.125], ["V", "4b", 0, 0.25, 0.375], ["O", "16h", 0, 0.0731, 0.2087]], "relaxed_in": "r²SCAN", "starting_structure": "a calculated one from the Materials Project"}, "values": {"refractive_index_at_long_wavelengths": 2.0, "electronic_permittivity": 4.01, "refractive_index_at_589_nm": 2.05, "refractive_index_at_589_nm_by_polarisation": {"across c": 1.99, "along c": 2.17}, "birefringence_at_long_wavelengths": 0.163, "birefringence_at_589_nm": 0.177, "abbe_number": 28, "onset_of_direct_absorption_at_1_per_μm_eV": 4.86, "onset_above_band_gap_eV": 0.28, "onset_of_direct_absorption_at_10_per_μm_eV": 5.21, "direct_absorption_at_589_nm_per_μm": 0, "efficiency_of_an_ideal_solar_cell_0.5_μm_thick_by_direct_absorption_percent": 0.0}, "ground_state": {"method": "r²SCAN", "program": "dft", "energy_above_hull_meV_per_atom": 0, "magnetic_order": "none"}, "notes_on_the_results": {"notes": ["Every transition is moved up by 1.13 eV, which makes the least direct gap 4.61 eV, as in HSE06. The band gap in HSE06 is 4.58 eV, and without phonons nothing is absorbed between the two.", "The transition across r²SCAN's least direct gap, at Γ, is forbidden or nearly so: its Kane energy 2|p|²/m is under 0.01 eV. The first transition at that point whose mean Kane energy is 1 eV or more lies 0.39 eV higher.", "Some polarisation reaches 1 per μm at 4.84 eV, and at 4.98 eV all of them do, a spread of 0.14 eV. By axis, it is first reached at 4.84 eV across c and 4.98 eV along c.", "Up to 12 eV, the mean ε₂, smoothed, has peaks of 5.9 at 5.6 eV, 5.8 at 7.9 eV, 6.4 at 8.6 eV and 4.5 at 10.3 eV."]}, "run_times": {"this_property": ["HSE06 single point with band energies (12 atoms, 3×3×3 k-mesh, bands at 1 k-point): 14 s on 16 vCPUs (AMD EPYC).", "r²SCAN single point with independent-particle optics, 2 runs (12 atoms, 5×5×5 k-mesh): 6 s (1 k-point for the optics, 54 empty bands) and 51 s (73 empty bands) on 4 vCPUs (AMD EPYC).", "Together these used 7.5 vCPU-minutes."]}}